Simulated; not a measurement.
{"material": "amorphous Ge₂₇As₁₂Se₆₁", "family": "selector and phase-change alloys", "design": {"base": "Se", "second": "As", "second_percent": 12, "third": "Ge", "third_percent": 27, "fourth": null, "fourth_percent": 0}, "nominal_atomic_percent": {"As": 12.0, "Ge": 27.0, "Se": 61.0}, "method": "One cell of this glass, which learned potentials quenched from the melt and DFT then relaxed. One cell's values scatter about the glass's. The melts were cooled under a load, which was chosen to bring six trial glasses near their measured densities. So fast a quench leaves more disorder than a real glass has, and the composition may really crystallise or unmix. VASP then calculated the cells in r²SCAN+rVV10 at one k-point, without spin. A cell counts as relaxed if no force is over 0.15 eV/Å. A learned potential proposes how the ions follow a strain or a field, and directions in which it slides are pinned. That can leave one cell's modulus a fifth too high. The moduli are Voigt's averages, an upper bound. Neighbours are counted within 0.4 Å of the sum of their covalent radii but not across four-membered rings, and their means are over the atoms. The mean bond length averages each kind of bond's median. The formation energy is from the elements' crystals and molecules, whose runs had their own cutoff and k-meshes, with no correction. The electrons' responses are plain r²SCAN's. The spectrum is of independent electrons on a finer mesh, with the empty bands raised by HSE06's shift. Tauc's line is fitted where α is 100,000 to 400,000 per cm. The index is at 1550 nm, from that spectrum alone. The index leaves out the defects' absorption, below the Tauc gap or under 0.25 eV in r²SCAN. A nearly gapless cell's index can be a fifth from the others'.", "check_against_measurements": {"summary": "Against measurements on chalcogenide films and glasses, this method's mean error, and its root-mean-square error in a change, were: density 3% low and 4% (32 cases, and 1 with no value); Young's modulus 14% low and 20% (32 cases); index 7% high and 11% (18 cases); dielectric constant κ 4% high and 24% (8 cases, and 2 with no value); Tauc gap 22% low and 29% (27 cases). Over amorphous materials of all sorts, they were 1% high and 2% for 50 bond lengths, and 1% high and 13% for 53 coordination numbers. Between like materials the Tauc gap did no better than predicting no change. There were too few cases to judge dielectric constant κ. No formation energy or thermal conductivity was compared.", "properties": {"density": {"bar": "met", "least_change_taken_as_resolved": "10%"}, "Young's modulus": {"bar": "missed, with an error in a change of 20%, against a bar of 13% and 44% for predicting no change", "least_change_taken_as_resolved": "22%"}, "refractive index": {"bar": "missed, with an error in a change of 11%, against a bar of 3.5% and 22% for predicting no change", "least_change_taken_as_resolved": "13%"}, "mean bond length": {"bar": "missed, with an error in a change of 2.7% among films, against a bar of 2% and 22% for predicting no change", "least_change_taken_as_resolved": "4%"}, "mean coordination number": {"bar": "missed, with an error in a change of 13% (15% among films), against a bar of 10% and 69% for predicting no change", "least_change_taken_as_resolved": "17%"}}, "failed": {"Tauc gap, between like materials": "an error in a change of 29%, against a bar of 9% and 24% for predicting no change"}}, "atoms_in_the_cell": {"As": 12, "Ge": 27, "Se": 61}, "density_g_per_cm3": 4.213, "youngs_modulus_gpa": 13.851, "mean_coordination": 2.6, "mean_bond_length_angstrom": 2.394, "formation_energy_ev_per_atom": -0.152, "bulk_modulus_gpa": 14.111, "shear_modulus_gpa": 5.182, "failures": [], "structure_from_the_learned_potential": {"cubic_cell_side_angstrom": 14.421, "positions_angstrom": {"As": [[2.806, 3.813, 12.853], [9.76, 7.683, 7.49], [13.404, 9.759, 4.112], [0.368, 4.681, 1.951], [2.451, 5.545, 0.22], [1.35, 0.906, 13.56], [11.877, 2.393, 4.233], [3.919, 5.241, 11.152], [12.75, 12.953, 10.496], [4.127, 4.354, 6.185], [8.556, 11.787, 7.34], [11.82, 3.727, 0.523]], "Ge": [[4.774, 10.43, 8.807], [4.516, 12.714, 3.821], [9.88, 5.293, 9.188], [10.941, 11.158, 7.577], [0.828, 7.041, 11.829], [13.439, 12.103, 12.775], [12.193, 11.558, 1.901], [12.369, 6.848, 10.963], [7.022, 6.449, 6.136], [8.943, 4.903, 1.618], [5.86, 4.343, 0.271], [2.075, 1.519, 6.593], [1.043, 7.06, 4.521], [6.909, 1.916, 10.46], [7.519, 7.444, 0.019], [12.067, 0.998, 12.993], [5.708, 3.82, 8.014], [6.304, 12.873, 12.047], [13.616, 2.509, 7.038], [2.12, 8.866, 6.841], [2.604, 12.578, 12.769], [6.406, 12.814, 1.412], [2.743, 12.533, 6.42], [10.615, 13.472, 4.817], [7.984, 10.38, 13.958], [11.981, 3.077, 10.23], [7.893, 9.399, 7.383]], "Se": [[11.165, 9.907, 3.212], [3.903, 2.16, 5.227], [6.935, 5.605, 13.002], [8.428, 11.617, 1.506], [4.623, 11.299, 1.929], [13.686, 7.599, 3.082], [8.632, 12.181, 4.997], [10.187, 5.274, 14.061], [12.291, 12.682, 6.342], [12.238, 1.377, 8.593], [4.387, 3.161, 9.952], [11.375, 13.717, 2.589], [6.874, 9.331, 9.513], [4.589, 2.582, 13.815], [13.979, 8.547, 10.466], [2.829, 8.652, 4.562], [13.357, 6.221, 13.041], [9.813, 3.408, 10.94], [7.183, 2.027, 7.978], [9.307, 6.384, 5.525], [12.723, 5.147, 9.227], [5.96, 4.888, 4.723], [10.868, 14.133, 11.447], [10.101, 7.232, 10.844], [13.675, 14.086, 14.243], [6.156, 14.018, 10.027], [1.007, 10.832, 12.94], [7.801, 6.84, 2.316], [9.519, 8.6, 13.922], [8.263, 11.573, 11.965], [2.5, 7.64, 13.414], [5.939, 9.136, 14.08], [3.652, 8.304, 8.521], [10.513, 1.73, 0.16], [0.451, 7.184, 6.818], [0.019, 11.245, 2.474], [4.465, 11.297, 12.071], [4.956, 11.769, 6.0], [1.125, 11.003, 7.227], [2.68, 13.764, 0.409], [1.843, 14.333, 11.395], [6.726, 5.949, 8.491], [6.097, 14.364, 3.18], [1.251, 3.289, 7.933], [1.698, 5.514, 10.243], [13.451, 2.683, 12.09], [4.417, 5.789, 1.524], [0.389, 2.425, 1.749], [11.551, 10.973, 9.911], [1.688, 4.861, 3.923], [6.34, 14.258, 13.956], [7.411, 3.118, 1.606], [11.618, 9.008, 6.792], [2.711, 14.212, 8.075], [11.674, 11.104, 14.008], [6.361, 8.672, 5.691], [12.339, 4.118, 5.843], [11.024, 4.358, 2.812], [9.97, 1.342, 5.236], [0.041, 0.966, 5.442], [2.299, 13.415, 4.242]]}}, "structure_relaxed_by_dft": {"cubic_cell_side_angstrom": 14.464, "positions_angstrom": {"As": [[2.645, 4.014, 12.811], [9.96, 7.69, 7.518], [13.58, 9.469, 3.974], [0.406, 4.192, 2.12], [2.235, 5.626, 0.227], [1.208, 1.053, 13.52], [12.274, 2.267, 4.266], [3.795, 5.545, 11.222], [12.708, 13.089, 10.533], [4.202, 4.377, 6.306], [8.735, 11.838, 7.214], [11.557, 3.772, 1.003]], "Ge": [[4.797, 10.367, 8.627], [4.444, 12.629, 3.793], [9.788, 5.233, 9.166], [11.106, 11.236, 7.574], [0.57, 7.143, 11.932], [13.457, 12.231, 12.781], [12.393, 11.423, 1.835], [12.162, 6.836, 11.074], [7.211, 6.48, 6.128], [8.769, 5.124, 1.779], [5.724, 4.458, 0.187], [2.247, 1.386, 6.851], [1.069, 6.786, 4.518], [7.112, 2.26, 10.655], [7.373, 7.529, 14.297], [11.954, 1.103, 13.138], [5.773, 4.046, 8.175], [6.335, 13.139, 12.116], [13.857, 2.56, 7.148], [2.147, 8.704, 6.771], [2.543, 12.811, 12.6], [6.386, 12.863, 1.417], [2.718, 12.402, 6.474], [10.908, 13.445, 4.805], [7.949, 10.471, 13.887], [11.978, 3.072, 10.267], [8.077, 9.458, 7.352]], "Se": [[11.337, 9.756, 3.117], [4.201, 2.067, 5.645], [6.86, 5.645, 12.91], [8.382, 11.616, 1.46], [4.536, 11.369, 1.783], [13.736, 7.229, 3.066], [8.973, 12.059, 4.856], [10.135, 5.323, 14.28], [12.545, 12.722, 6.423], [12.297, 1.432, 8.598], [4.443, 3.471, 10.105], [11.707, 13.598, 2.568], [6.959, 9.544, 9.454], [4.396, 2.732, 13.775], [13.698, 8.63, 10.617], [2.739, 8.513, 4.457], [13.181, 6.228, 13.142], [9.786, 3.347, 11.022], [7.326, 2.315, 8.155], [9.499, 6.376, 5.536], [12.627, 5.195, 9.299], [6.025, 4.924, 4.805], [10.833, 14.24, 11.558], [9.877, 7.147, 10.869], [13.663, 14.194, 14.278], [6.425, 14.404, 10.157], [1.019, 10.995, 12.86], [7.353, 7.029, 2.143], [9.449, 8.643, 13.92], [8.255, 11.777, 11.97], [2.235, 7.767, 13.511], [5.87, 9.283, 13.817], [3.883, 8.159, 8.263], [10.389, 1.722, 0.288], [0.515, 6.974, 6.826], [0.172, 10.875, 2.281], [4.459, 11.609, 11.899], [4.859, 11.525, 5.94], [1.159, 10.81, 7.31], [2.699, 13.994, 0.188], [1.583, 0.066, 11.288], [6.879, 6.16, 8.52], [6.095, 14.268, 3.302], [1.444, 3.084, 8.308], [1.569, 5.795, 10.249], [13.378, 2.753, 12.21], [4.302, 6.015, 1.348], [1.013, 2.039, 1.887], [11.43, 11.135, 9.969], [1.852, 4.62, 3.967], [6.329, 14.427, 14.099], [7.209, 3.292, 1.562], [11.798, 9.052, 6.853], [2.851, 13.978, 8.215], [11.774, 11.085, 13.994], [6.653, 8.725, 5.598], [12.613, 4.07, 5.814], [10.532, 4.141, 3.159], [10.24, 1.218, 5.112], [0.25, 1.048, 5.517], [2.259, 13.361, 4.326]]}}, "run_times": ["melt and quench on a learned NEP in LAMMPS, and an anneal on PET-MAD-S 1.6, 6 runs (100 atoms): 700 to 1,049 s each on 4 vCPUs (AMD EPYC, Intel Xeon).", "r²SCAN+rVV10 relaxation in VASP, 6 runs (100 atoms): 623 to 1,488 s each on 16 vCPUs (AMD EPYC, Intel Xeon).", "r²SCAN response to a field in VASP, 4 runs (100 atoms): 1,444 to 2,426 s each on 16 vCPUs (AMD EPYC).", "r²SCAN+rVV10 force constants in VASP, 4 runs (100 atoms): 516 to 948 s each on 16 vCPUs (AMD EPYC, Intel Xeon).", "r²SCAN+rVV10 elastic constants in VASP, 6 runs (100 atoms): 927 to 1,323 s each on 16 vCPUs (AMD EPYC, Intel Xeon).", "HSE06 levels in VASP, 4 runs (100 atoms): 214 to 351 s each on 16 vCPUs (AMD EPYC, Intel Xeon).", "r²SCAN optical spectrum in VASP, 4 runs (100 atoms): 509 to 782 s each on 16 vCPUs (AMD EPYC, Intel Xeon)."]}